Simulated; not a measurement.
{"material": "amorphous Si₇₈Al₁₇Ta₅ oxide", "family": "silicate, aluminate and oxynitride glasses", "design": {"Al": 17, "Mg": 0, "Sr": 0, "La": 0, "Y": 0, "Sc": 0, "Ta": 5, "Ti": 0, "nitrogen": 0}, "nominal_atomic_percent": {"Si": 26.53, "Al": 5.78, "Ta": 1.7, "O": 65.99}, "method": "A learned potential (a NEP fitted to r²SCAN) cooled 16 melts of about 400 atoms from 3975 K at 7 K/ps in LAMMPS. Anions were kept from pairing in the melts, and any percentage of N in the name is of the anions. The densities and neighbours are the potential's, at 300 K, over the 16 that stayed amorphous. The mean coordination counts the anions around a cation, which lie within 2.4 Å of Al, 2.1 Å of Si and 2.6 Å of Ta. The neighbours are counted in the same way. The rest are means over small cells, which the potential quenched faster. r²SCAN in the DFT code relaxed the atoms without spin, in a cell whose volume the potential had set, and HSE06 was run on the result. A gap lies between a cell's highest filled and lowest empty levels at Γ, so tail and defect states count. The formation energy is from the elements' crystals and O₂ and N₂ molecules, with no correction. The quench is many orders of magnitude faster than any real melt's, and the glass has no hydrogen or pores, so a deposited film may be denser or lighter. This composition may crystallise or unmix when it is really melted.", "check_against_measurements": {"summary": "This method's density was compared with 56 measurements on bulk silicate, aluminate and oxynitride glasses, of which 23 were new after the potential's last refit. It was 4% low on average and 11% low at worst, in the only glass with Ta, and a change between two glasses was off by 3.7% (root mean square). Only one glass had Ti, and every one with nitrogen also had Mg, Sr, Sc, Y or La. The number density is the same quantity over the known mean mass, so it has the same errors. No deposited film was compared, and nor was any gap, formation energy or coordination number.", "properties": {"density": {"bar": "met", "least_change_taken_as_resolved": "8%"}, "number density": {"bar": "met", "least_change_taken_as_resolved": "8%"}}}, "density_g_per_cm3": {"mean": 2.51, "standard_error": 0.013}, "atoms_per_nm3": {"mean": 66.675, "standard_error": 0.368}, "mean_coordination": {"mean": 4.059, "standard_error": 0.004}, "formation_energy_ev_per_atom": {"mean": -2.941, "standard_error": 0.006}, "r2scan_gap_ev": {"mean": 4.479, "standard_error": 0.258}, "hse06_gap_ev": {"mean": 5.674, "standard_error": 0.252}, "each_glass_density_g_per_cm3": [2.466, 2.635, 2.585, 2.467, 2.538, 2.511, 2.45, 2.494, 2.491, 2.493, 2.535, 2.496, 2.441, 2.483, 2.504, 2.57], "neighbours": {"Al": {"O": {"number": 4.07, "distance_angstrom": 1.788}}, "Si": {"O": {"number": 4.0, "distance_angstrom": 1.626}}, "Ta": {"O": {"number": 4.936, "distance_angstrom": 1.956}}}, "small_cells": {"asked": 6, "relaxed": 6, "with_hse06": 6, "whose_relaxation_ended_early": 0, "with_crystalline_order": 0}, "run_times": ["a learned potential's quench at 7 K/ps in LAMMPS, 4 melts to a run, 4 runs (400 atoms): 3,876 to 3,936 s each on 4 vCPUs (AMD EPYC).", "a learned potential's quench of 6 small cells in LAMMPS (79 atoms): 328 s on 4 vCPUs (AMD EPYC).", "r²SCAN relaxation, 6 runs (79 to 80 atoms): 21 to 51 s each on 16 vCPUs (AMD EPYC).", "r²SCAN single point, 6 runs (79 to 80 atoms): 8 to 11 s each on 16 vCPUs (AMD EPYC).", "HSE06 single point, 6 runs (79 to 80 atoms): 18 to 23 s each on 16 vCPUs (AMD EPYC, Intel Xeon)."]}